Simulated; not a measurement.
{"formula": "C4H9CdCl3N2O", "space_group": "P2_1/c", "property": "band gap under pressure", "method": {"name": "r²SCAN+rVV10, from cells of slightly less and more volume with the shape and atoms relaxed, at 0 K", "program": "dft", "known_error": "In our tests of r²SCAN on nine mostly stiff crystals without moments, the gap's dE/d ln V was on average 1.0 eV from the measured one and its dE/dP 7 meV per GPa, though a soft crystal's error per GPa can be many times that."}, "notes": ["Its molecules, chains or layers are only weakly bound to one another, so the modulus, and any slope per GPa, is rough.", "The remaining notes are on the crystal's structure and ground state.", "The gap in r²SCAN+rVV10 is typically 20 to 30% too narrow, by our tests."], "caution": "Some of these results are doubtful; see the notes after them.", "structure": {"cell": {"a": 8.979, "b": 14.463, "c": 7.366, "beta": 94.38}, "sites": [["N", "4e", 0.0583, 0.0501, 0.2074], ["N", "4e", 0.1462, 0.0191, 0.7473], ["H", "4e", 0.0242, 0.6437, 0.9484], ["H", "4e", 0.0331, 0.6751, 0.4119], ["H", "4e", 0.1128, 0.6562, 0.7434], ["H", "4e", 0.1708, 0.0621, 0.2032], ["H", "4e", 0.1945, 0.585, 0.9168], ["H", "4e", 0.2224, 0.0662, 0.7067], ["H", "4e", 0.2999, 0.5846, 0.3554], ["H", "4e", 0.4076, 0.0863, 0.4891], ["H", "4e", 0.4765, 0.0624, 0.6854], ["Cd", "4e", 0.4201, 0.2364, 0.1574], ["C", "4e", 0.0023, 0.5276, 0.7729], ["C", "4e", 0.0554, 0.6085, 0.355], ["C", "4e", 0.088, 0.6074, 0.8502], ["C", "4e", 0.1852, 0.5645, 0.3265], ["O", "4e", 0.4008, 0.1005, 0.6186], ["Cl", "4e", 0.2112, 0.2411, 0.89], ["Cl", "4e", 0.3787, 0.7376, 0.5783], ["Cl", "4e", 0.406, 0.0568, 0.2002]], "relaxed_in": "r²SCAN+rVV10", "starting_structure": "a measured one from the Crystallography Open Database"}, "values": {"gap_slope_with_pressure_meV_per_GPa": 7.0, "gap_slope_with_log_volume_eV": -0.11, "least_direct_gap_slope_with_log_volume_eV": -1.42, "hydrostatic_bulk_modulus_GPa": 15.1}, "ground_state": {"method": "r²SCAN+rVV10", "program": "dft", "energy_above_hull_meV_per_atom": 119, "band_gap_eV": 4.64, "magnetic_order": "none"}, "notes_on_the_results": {"notes": ["With 2% less and more volume (steps of 0.02 in ln V), and the shape and atoms relaxed, the pressure changes by +0.32 and −0.28 GPa, which is a bulk modulus of 15.1 GPa. Each 1% of volume changes a by 0.17%, b by 0.55% and c by 0.28%, and the angles too.", "The r²SCAN+rVV10 gap changes by +3 meV when squeezed and by −1 meV when stretched, so dE/d ln V is −0.11 eV and dE/dP is 7.0 meV per GPa. The two sides differ, so that slope is rough.", "The least direct gap changes by +30 meV when squeezed and by −27 meV when stretched, so its dE/d ln V is −1.42 eV and its dE/dP is 94.5 meV per GPa.", "A slope of under 1 eV in the volume is within the method's error, so even its sign is unsure.", "The remaining notes are on the crystal's structure and ground state.", "Its volume ends 5% smaller than in the measured structure from which it began. The calculation leaves out thermal and zero-point expansion."]}, "run_times": {"this_property": ["r²SCAN+rVV10 relaxation in a fixed cell, 9 runs (80 atoms, 40 k-points): from 54 s (1 step) to 3.7 min (8 steps) on 16 vCPUs (Intel Xeon), summing to 20 min.", "r²SCAN+rVV10 single point with band energies, 3 runs (80 atoms, 12 k-points, bands at 23 k-points): 24 to 44 s each on 16 vCPUs (Intel Xeon), summing to 98 s.", "Together these used 5.9 vCPU-hours."]}}